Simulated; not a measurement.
{"formula": "YbYV2O8", "space_group": "I-4m2", "property": "orbital make-up of the electronic states", "method": {"name": "r²SCAN, with Löwdin's projections of the states", "program": "our DFT code", "known_error": "In our tests on 61 crystals, our DFT code and VASP agreed within 0.05 eV on a centre and 1 point on a share nine times in ten, but another choice of orbitals often changes a share by 10 to 60% of itself, and typically moves a centre by 0.1 eV, or by 0.3 for an early metal's d and 0.7 for a metal's p."}, "notes": ["Our DFT code projects the states on free atoms' orbitals, made orthogonal by Löwdin's method, and our own script averages over energy, so counts and shares are approximate.", "A shell's centre is the mean energy of the middle 80% of its filled states, over all its element's atoms, and its marks are the means around their 10% and 90% points. Its count includes its share of the bonds, so a formally empty shell has one too.", "What a shell has below the lowest energy that is counted, as in the 2s bands of N, O and F, is left out, so its count can be short.", "Energies are from the valence-band top, and states are counted down to −12 eV. A shell may have gaps between its marks, so its centre is a mean and needn't be a level. Weight in a distant band can pull a mark far out, and the centre too.", "The shares of the highest filled and the lowest empty state are means over any states that are degenerate with them. Those within 0.3 eV can differ, since a flatter band nearby can outweigh that state.", "The rest of the states lies in shells that aren't named, such as most elements' outer s, or in no orbital, as between the atoms. Most metals' empty p shells aren't projected on, so their neighbours' counts and shares take in part of that weight.", "The d shells of Yb and Y are wide enough to take in part of the neighbours' states, so their weight in the filled states can be too high.", "These states are calculated without spin–orbit coupling, which would split Yb 4f.", "The remaining notes are on the crystal's structure and ground state.", "r²SCAN binds trivalent Yb too weakly, by about 0.6 eV for each Yb atom beyond its usual error, and divalent YbCl₂ by 0.4, in our tests against measurement. It also puts Yb's filled 4f levels too high, which narrows the gap of a compound of divalent Yb or closes it.", "Beside the open 4f shell of trivalent Ce, Eu or Yb, the gap in r²SCAN usually opens at the 4f levels, and was 4 to 8 times too narrow in our tests on five oxides.", "With spin–orbit coupling a gap in r²SCAN is usually too narrow, so it needn't be nearer the real one than the gap without.", "r²SCAN can choose the wrong magnetic order, or give one to a crystal that really has none."], "caution": "The crystal's structure or ground state is in some doubt; see the notes after the results.", "structure": {"cell": {"a": 7.089, "c": 6.255}, "sites": [["Yb", "2a", 0, 0, 0], ["Y", "2c", 0, 0.5, 0.25], ["V", "2b", 0, 0, 0.5], ["V", "2d", 0, 0.5, 0.75], ["O", "8i", 0.184, 0, 0.6755], ["O", "8i", 0.314, 0, 0.0765]], "relaxed_in": "r²SCAN", "starting_structure": "a guess, made by putting other elements into another crystal's structure, and relaxing or resizing it with learned potentials"}, "values": {"filled_shells": {"Yb 5d": {"electrons_per_atom": 1.1, "centre_eV": -2.78, "lower_mark_eV": -3.9, "upper_mark_eV": -1.1}, "Yb 4f": {"electrons_per_atom": 13.0, "centre_eV": -1.25, "lower_mark_eV": -2.3, "upper_mark_eV": -0.2}, "Y 4d": {"electrons_per_atom": 1.1, "centre_eV": -2.67, "lower_mark_eV": -3.9, "upper_mark_eV": -1.0}, "V 3d": {"electrons_per_atom": 2.9, "centre_eV": -3.13, "lower_mark_eV": -4.0, "upper_mark_eV": -1.9}, "O 2p": {"electrons_per_atom": 4.8, "centre_eV": -2.06, "lower_mark_eV": -3.8, "upper_mark_eV": -0.5}}, "shares_within_0.3_eV_of_the_valence_band_top_percent": {"Yb 4f": 52, "O 2p": 46, "the rest": 1}, "shares_within_0.3_eV_of_the_conduction_band_bottom_percent": {"Yb 4f": 94, "O 2p": 4, "V 3d": 1, "the rest": 1}, "shares_of_the_highest_filled_state_percent": {"Yb 4f": 61, "O 2p": 37, "V 3d": 1, "the rest": 1}, "shares_of_the_lowest_empty_state_percent": {"Yb 4f": 95, "O 2p": 3, "V 3d": 1, "the rest": 1}}, "ground_state": {"method": "r²SCAN", "program": "our DFT code", "energy_above_hull_meV_per_atom": 1, "magnetic_order": "antiferromagnetic", "kind_of_order_is_decided_in_this_method": false}, "notes_on_the_results": {"notes": ["The remaining notes are on the crystal's structure and ground state.", "The magnetic order is undecided, since the states that were compared may fill their orbitals differently."]}, "run_times": {"this_property": ["Our DFT code, r²SCAN single point with density of states (24 atoms, 108 k-points, 726-point k-mesh for the density of states, spin-polarised): 7.4 min on 16 vCPUs (Intel Xeon)."]}}